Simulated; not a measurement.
{"formula": "NaCrGeSe3", "space_group": "P2_1/m", "property": "effective masses", "method": {"name": "r²SCAN+rVV10 without spin–orbit coupling or phonons, as the bare bands' conductivity masses, averaged over each edge's carriers at 300 K", "program": "The DFT code and BoltzTraP2 26.3.1", "known_error": "We have no test on magnets, whose masses depend strongly on the functional."}, "notes": ["The layers lie in the ab plane.", "A carrier's mass is the harmonic mean over directions.", "The distance to the next band is the least at one k-point, among the states within 0.1 eV of the edge.", "A density-of-states mass is that of one band with both spins which would hold as many carriers.", "The moments are held in their order, which a real crystal may have lost at 300 K. Another order, even of nearly the same energy, can halve or double a heavy mass.", "Coordinates of k are in the reciprocal axes of the conventional cell.", "The remaining notes are on the crystal's structure and ground state.", "Without a U, the gap in r²SCAN+rVV10 of a compound with moments on an open d shell can be several times too narrow.", "r²SCAN+rVV10 can choose the wrong magnetic order, or give one to a crystal that really has none."], "caution": "The crystal's structure or ground state is in some doubt; see the notes after the results.", "structure": {"cell": {"a": 6.847, "b": 3.754, "c": 10.788, "beta": 101.73}, "sites": [["Na", "2e", 0.0431, 0.25, 0.1613], ["Cr", "2e", 0.5457, 0.25, 0.1506], ["Ge", "2e", 0.3796, 0.25, 0.5568], ["Se", "2e", 0.2804, 0.25, 0.9468], ["Se", "2e", 0.6351, 0.25, 0.7568], ["Se", "2e", 0.8079, 0.25, 0.3603]], "relaxed_in": "r²SCAN+rVV10", "starting_structure": "a calculated one from the Alexandria database"}, "values": {"electron_mass_mₑ": 0.96, "electron_masses_by_direction_mₑ": {"along b": 0.6, "at 4° from c": 0.83, "at 4° from the normal to the bc plane": 3.8}, "electron_mass_within_layers_mₑ": 1.0, "electron_density_of_states_mass_mₑ": 1.9, "effective_density_of_conduction_states_at_300_K_per_cm3": 6.5e+19, "conduction_bottom_at": "near k = (0, 0.25, 0)", "distance_to_the_next_conduction_band_of_its_spin_eV": 0.08, "distance_to_the_conduction_bottom_of_the_other_spin_eV": 0.59, "hole_mass_mₑ": 0.73, "hole_masses_by_direction_mₑ": {"along b": 0.44, "at 3° from c": 0.71, "at 3° from the normal to the bc plane": 2.5}, "hole_mass_within_layers_mₑ": 0.74, "hole_density_of_states_mass_mₑ": 0.85, "effective_density_of_valence_states_at_300_K_per_cm3": 2e+19, "valence_top_at": "near k = (0.01, 0.09, −0.01)", "distance_to_the_next_valence_band_of_its_spin_eV": 0.45, "distance_to_the_valence_top_of_the_other_spin_eV": 0.11}, "ground_state": {"method": "r²SCAN+rVV10", "program": "dft", "energy_above_hull_meV_per_atom": 17, "magnetic_order": "ferromagnetic", "kind_of_order_is_decided_in_this_method": false}, "notes_on_the_results": {"notes": ["The remaining notes are on the crystal's structure and ground state.", "The magnetic order is undecided, since the lowest states are too close to rank with confidence.", "The gap depends on the order: in r²SCAN+rVV10 and on the same k-points, another state, with opposed spins and no net moment, has a gap that is 0.15 eV wider."]}, "run_times": {"this_property": ["r²SCAN+rVV10 single point with band energies, 7 runs (12 atoms, 160 k-points, spin-polarised): from 8 s (bands at 2 k-points) to 56 s (bands at 287 k-points) on 16 vCPUs, summing to 3.8 min.", "BoltzTraP2, band interpolation and Boltzmann transport (12 atoms, 6 bands, 777 irreducible k-points): 33 s on 4 vCPUs (AMD EPYC).", "Together these used 63 vCPU-minutes."]}}